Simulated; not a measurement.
{"formula": "C6H9FO4", "space_group": "P2_12_12_1", "property": "effective masses", "method": {"name": "r²SCAN+rVV10 without spin–orbit coupling or phonons, as the bare bands' conductivity masses, averaged over each edge's carriers at 300 K", "program": "The DFT code and BoltzTraP2 26.3.1"}, "notes": ["A carrier's mass is the harmonic mean over directions.", "The distance to the next band is the least at one k-point, among the states within 0.1 eV of the edge.", "A density-of-states mass gives the effective density of states at 300 K, and can lie under the conductivity mass where a band isn't parabolic.", "The remaining notes are on the crystal's structure and ground state.", "In a crystal of molecules, the gap in r²SCAN+rVV10 was typically 35 to 45% narrower than by G₀W₀ in our tests."], "structure": {"cell": {"a": 7.255, "b": 8.141, "c": 11.455}, "sites": [["C", "4a", 0.0442, 0.0714, 0.0793], ["C", "4a", 0.0416, 0.6427, 0.3093], ["C", "4a", 0.1686, 0.4481, 0.6945], ["C", "4a", 0.195, 0.3993, 0.3703], ["C", "4a", 0.2314, 0.5621, 0.308], ["C", "4a", 0.2494, 0.0472, 0.0861], ["H", "4a", -0.008, 0.6461, 0.4967], ["H", "4a", 0.0352, 0.0991, 0.2667], ["H", "4a", 0.0395, 0.5155, 0.7046], ["H", "4a", 0.1024, 0.8614, 0.3743], ["H", "4a", 0.1375, 0.3252, 0.6622], ["H", "4a", 0.1881, 0.8367, 0.6131], ["H", "4a", 0.2213, 0.1025, 0.4504], ["H", "4a", 0.2204, 0.0444, 0.6536], ["H", "4a", 0.2555, 0.5114, 0.631], ["O", "4a", 0.0422, 0.8135, 0.3049], ["O", "4a", 0.0443, 0.4113, 0.4361], ["O", "4a", 0.1709, 0.9976, 0.4779], ["O", "4a", 0.2106, 0.7231, 0.8673], ["F", "4a", 0.1599, 0.3488, 0.8899]], "relaxed_in": "r²SCAN+rVV10", "starting_structure": "a measured one from the Crystallography Open Database"}, "values": {"electron_mass_mₑ": 11, "electron_masses_by_direction_mₑ": {"along c": 8.2, "along a": 9.9, "along b": 21}, "electron_density_of_states_mass_mₑ": 9.9, "effective_density_of_conduction_states_at_300_K_per_cm3": 7.8e+20, "conduction_bottom_at": "Γ", "distance_to_the_next_conduction_band_eV": 0.0, "hole_mass_mₑ": 9.2, "hole_masses_by_direction_mₑ": {"along c": 8.9, "along a": 9.4, "along b": 9.4}, "hole_density_of_states_mass_mₑ": 7.3, "effective_density_of_valence_states_at_300_K_per_cm3": 5e+20, "valence_top_at": "Γ", "distance_to_the_next_valence_band_eV": 0.0}, "ground_state": {"method": "r²SCAN+rVV10", "program": "dft", "energy_above_hull_meV_per_atom": 226, "magnetic_order": "none"}, "notes_on_the_results": {"notes": ["The remaining notes are on the crystal's structure and ground state.", "Its volume ends 6% smaller than in the measured structure from which it began. The calculation leaves out thermal and zero-point expansion."], "on_the_method": {"known_error": "We have no test on crystals of molecules or on bands as narrow as its electrons' and holes', whose masses depend strongly on the functional, and whose real carriers often hop as small polarons."}}, "run_times": {"this_property": ["r²SCAN+rVV10 single point with band energies, 6 runs (80 atoms, 18 k-points): from 24 s (bands at 1 k-point) to 5.9 min (bands at 320 k-points) on 16 vCPUs, summing to 12 min.", "BoltzTraP2, band interpolation and Boltzmann transport (80 atoms, 8 bands, 131 irreducible k-points): 2 s on 4 vCPUs (AMD EPYC).", "Together these used 3.2 vCPU-hours."]}}